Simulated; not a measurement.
{"formula": "K2CaNpF8", "space_group": "I-4m2", "property": "relaxed structure and formation energy", "method": {"name": "r²SCAN", "program": "dft", "known_error": "On compounds of Pa to Cm in our tests, with or without rVV10, it missed over 50 measured formation enthalpies by 0.07 to 0.08 eV per atom and 147 volumes by 2.2% on average."}, "notes": ["A learned potential took the relaxation's first steps, and DFT finished it. No distortion of lower symmetry was looked for, except any that an order of spins or orbitals brings, so the crystal may be unstable against one.", "The values with spin–orbit coupling rest on a further run, with no atom moved and the spins started along c. All the others leave it out. With Pa to Cm we haven't tested the coupling's effect on the formation energy against measurement, and it can differ much between functionals and between programs.", "The hull is built from a list of measured and predicted phases of these elements, in the same method. Most of those were relaxed by a learned potential and then loosely by DFT, which in a few left the potential's cell as it was.", "In our tests the cohesive energies of Th to Cm missed by up to 1 eV per atom.", "A label such as K1 counts that element's sites, in the structure's order.", "The formation energy is relative to bcc K, fcc Ca, α-Np and F₂ molecules.", "Our list of phases has no other structure of this formula, so none was compared.", "A partly filled 5f shell has several states in r²SCAN, and a calculation can end in one that is up to 0.1 eV per atom above the lowest, with another gap and another ranking of the magnetic orders.", "The moments on neptunium are the spins alone, without the orbital moment, which opposes the spin and is usually as large or larger. The real moments on neptunium, and their order, may be quite different, or they may vanish.", "Neptunium has no stable isotope, so this crystal is radioactive.", "With spin–orbit coupling a gap in r²SCAN is usually too narrow, so it needn't be nearer the real one than the gap without.", "r²SCAN can choose the wrong magnetic order, or give one to a crystal that really has none."], "caution": "Some of these results are doubtful; see the notes after them.", "values": {"formation_energy_eV_per_atom": -3.777, "energy_above_hull_meV_per_atom": 29, "cohesive_energy_eV_per_atom": 5.04, "band_gap_eV": 1.77, "gap_is_direct": false, "least_direct_gap_eV": 1.8, "density_g_per_cm3": 4.52, "volume_Å3_per_atom": 15.55, "magnetic_order": "ferromagnetic", "kind_of_order_is_decided_in_this_method": false, "net_moment_μB_per_formula_unit": 3.0, "formation_energy_with_spin_orbit_eV_per_atom": -3.776, "band_gap_with_spin_orbit_eV": 1.54, "dimensions_of_bonding": 3, "is_polar": false, "nearest_neighbours_Å": {"Np–F": 2.29, "Ca–F": 2.42, "K–F": 2.6}, "neighbours": {"K1": "8 F at 2.60 Å [KF₈ cube]", "K2": "8 F at 2.63 Å [KF₈ cube]", "Ca": "8 F at 2.42 Å [CaF₈ cube]", "Np": "8 F at 2.29 Å [NpF₈ cube]", "F": "1 Np at 2.29 Å, 1 Ca at 2.42 Å and 2 K at 2.60 and 2.63 Å"}, "lowest_mixture_of_other_formulas": [{"formula": "K2NpF6", "space_group": "Immm", "share_of_atoms": 0.75, "formation_energy_eV_per_atom": -3.66, "structure_is_by_analogy": true}, {"formula": "CaF2", "space_group": "Fm-3m", "share_of_atoms": 0.25, "formation_energy_eV_per_atom": -4.245, "structure_is_from": "the Materials Project"}], "energy_above_that_mixture_meV_per_atom": 29}, "structure": {"cell": {"a": 5.832, "c": 10.968}, "sites": [["K", "2a", 0, 0, 0], ["K", "2c", 0, 0.5, 0.25], ["Ca", "2b", 0, 0, 0.5], ["Np", "2d", 0, 0.5, 0.75], ["F", "16j", 0.2114, 0.2612, 0.6289]], "relaxed_in": "r²SCAN", "before_relaxation": {"source": "a calculated one from the Alexandria database", "space_group": "I-4m2", "cell": {"a": 5.911, "c": 11.093}, "sites": [["K", "2a", 0, 0, 0], ["K", "2c", 0, 0.5, 0.25], ["Ca", "2b", 0, 0, 0.5], ["Np", "2d", 0, 0.5, 0.75], ["F", "16j", 0.2099, 0.2627, 0.6294]]}}, "notes_on_the_results": {"notes": ["The lowest orders that were compared lie within 1 meV per magnetic atom of each other, so in this method the crystal would order only below about 10 K, if at all, unless other pairs of spins couple more strongly.", "Through its 8 F, Ca shares edges with 4 Np. Through its 8 F, Np shares edges with 4 Ca. That count leaves out K.", "The magnetic order is undecided, since the lowest states are too close to rank with confidence.", "The band gap is indirect, from the zone-boundary point k = (0.5, 0.5, 0) to the zone-boundary point k = (0, 0, 1). Both edges of the gap belong to the majority spin. The least direct gap within one spin lies at the zone-boundary point k = (0.5, 0.5, 0). r²SCAN puts the filled 5f levels of neptunium too high and the empty ones too low, so the real gap may be much wider than r²SCAN's, as it was by 1.5 to 2 eV in our tests of three dioxides. Here k is in the reciprocal axes of the conventional cell."]}, "run_times": {"relaxation_and_ground_state": ["The learned potential PET-OMat, first guess at the structure, which DFT may not use (12 atoms): 12 s on 4 vCPUs (Intel Xeon).", "r²SCAN single point, 7 runs: from 28 s (12 atoms, 75 k-points, light settings) to 74 s (12 atoms, 200 k-points, spin-polarised) on 4 vCPUs (Intel Xeon), summing to 5.7 min.", "r²SCAN single point, 2 runs (24 atoms, spin-polarised): 14 s (32 k-points, light settings) and 44 s (100 k-points) on 16 vCPUs (Intel Xeon).", "r²SCAN relaxation (12 atoms, 75 k-points, spin-polarised, 5 steps): 29 s on 16 vCPUs (Intel Xeon).", "r²SCAN single point with band energies (12 atoms, 200 k-points, bands at 39 k-points, spin-polarised): 25 s on 16 vCPUs (Intel Xeon).", "r²SCAN single point with band energies, 2 runs (12 atoms, spin-polarised): 22 s (32 k-points, bands at 11 k-points) and 92 s (200 k-points, bands at 22 k-points) on 4 vCPUs (Intel Xeon).", "r²SCAN+SOC single point with band energies (12 atoms, 32 k-points, bands at 11 k-points): 1.8 min on 4 vCPUs (Intel Xeon).", "r²SCAN+SOC single point with band energies (12 atoms, 32 k-points, with a search for the band edges over many further k-points): 3.1 min on 16 vCPUs (Intel Xeon).", "Together these used 2.0 vCPU-hours."]}}